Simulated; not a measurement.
{"formula": "YTaO4", "space_group": "C2/c", "property": "doping limits", "method": {"name": "r²SCAN supercells of the charged native defects, at one k-point, corrected for their size, and set against HSE06's band edges", "program": "VASP 6.6.1, with our DFT code for the band edges and the permittivity, and pydefect 0.10.1 for the correction", "known_error": "Where two crystals' limits differed by 0.75 eV or more, the one with the lower value had reached the higher measured carrier density in 26 of 26 p-type pairs, mostly against three oxides, and 36 of 47 n-type ones, and in wide gaps the limits can be too hopeful by 0.7 eV or more."}, "notes": ["The limits are from vacancies of Y, Ta and O; the vacancy of a whole TaO₄ ion; interstitial Y, Ta and O; the antisites O on Y, O on Ta, Y on O, Ta on O, Ta on Y and Y on Ta. Net charges are in brackets, with any spin. With its electrons paired, each is taken at its usual charges, or, if it has none, at growing charges of both signs, up to one that is too great for it, and beyond 4 only as far as its ions' full charges lead. Unpaired electrons are tried where one of those states has a level for them. A listed state needn't be the defect's stable one anywhere in the gap, and at a high charge may include carriers that the host traps beside it. No molecular ion was calculated as an interstitial. The supercell has 60 atoms, and its images lie 9.8 Å apart. There, at one mean-value k-point, away from Γ, VASP relaxed 96 defect structures with PBEsol, and then, with r²SCAN, each defect's best at each charge that it held. A relaxation stops, often at its first step in the second functional, once it is predicted to gain under 4 meV more in the first or 8 meV in the second, and that gain is counted. One that runs out of steps may have up to 50 meV left. The size correction (after Kumagai and Oba) uses a static permittivity of 13 to 29 by axis.", "A limit is the Fermi level at which the first of these native defects costs nothing, and says nothing of whether a dopant dissolves or is shallow.", "The remaining notes are on the crystal's structure and ground state.", "In a wide-gap oxide of Ti, V, Nb, Ta, Mo or W, the gap in r²SCAN is typically 0 to 15% below the measured edge of absorption, by our tests."], "caution": "Some of these results are doubtful; see the notes after them.", "structure": {"cell": {"a": 6.99, "b": 10.966, "c": 5.06, "beta": 130.65}, "sites": [["Y", "4e", 0, 0.1314, 0.25], ["Ta", "4e", 0, 0.6018, 0.25], ["O", "8f", 0.1575, 0.2903, 0.6607], ["O", "8f", 0.2426, 0.4686, 0.2118]], "relaxed_in": "r²SCAN", "starting_structure": "a calculated one from the Materials Project"}, "values": {"host_band_gap_eV": 5.71, "p_type_limit_above_valence_band_eV": 1.19, "n_type_limit_below_conduction_band_eV": 0.49, "growth_for_these_limits": "the best for each doping", "are_only_lower_bounds": true}, "ground_state": {"method": "r²SCAN", "program": "our DFT code", "energy_above_hull_meV_per_atom": 0, "magnetic_order": "none"}, "notes_on_the_results": {"notes": ["Aligned by the mean electrostatic potential, HSE06's valence-band top lies 0.72 eV below r²SCAN's, and its conduction-band bottom 0.36 eV above r²SCAN's, whose gap is 4.63 eV with the supercell's settings. These values leave out spin–orbit coupling, which hardly changes the ground state's gap. HSE06 can make a gap this wide too narrow, and both limits too hopeful. In our tests the limits were up to 0.7 eV too hopeful in main-group oxides and nitrides, and the gaps fell shortest in salts, while those of titanates and a tantalate were about right. The chemical potentials are bounded by the crystal's competing phases, calculated in our DFT code with r²SCAN at 0 K, and by O₂ at 1000 K and 1 bar, with free energies from CODATA and the NIST-JANAF tables. Any lower form of its own formula is ignored.", "p-type limit: 1.19 eV, counted from the valence-band top into the gap. With the Fermi level there, the TaO₄ vacancy (3+) and Ta on Y (2+) cost nothing. This is in the growth that favours p-type doping most, with chemical potentials, counted from the elements at 0 K, of −8.32 eV for Y, −8.63 eV for Ta and −1.10 eV for O, in equilibrium with O₂ gas at 1000 K and 1 bar.", "In that growth, with the Fermi level at the valence-band top, the formation energies, in the order in which the donors would pin it, are −3.57 eV for the TaO₄ vacancy (3+), −2.38 eV for Ta on Y (2+), −2.05 eV for the O vacancy (2+), −5.77 eV for Ta on O (7+), −3.75 eV for interstitial Ta (5+), −2.95 eV for Ta on O (6+, spin 1/2), −1.86 eV for Y on O (5+), −0.97 eV for interstitial Ta (4+, spin 1/2), −0.55 eV for interstitial Y (3+), 0.62 eV for Ta on O (5+), 0.84 eV for Y on O (4+, spin 1/2), 3.26 eV for Ta on O (4+, spin 1/2), 4.14 eV for Y on O (3+), 1.40 eV for the O vacancy (+, spin 1/2), 3.16 eV for interstitial Y (2+, spin 1/2), 4.76 eV for O on Ta (3+), 1.60 eV for Ta on Y (+, spin 1/2), 6.58 eV for Ta on O (3+), 5.08 eV for O on Ta (2+, spin 1/2), 7.98 eV for Y on O (2+, spin 1/2), 10.13 eV for Ta on O (2+, spin 1/2), 6.39 eV for O on Ta (+, spin 1), 8.70 eV for O on Y (+), 12.21 eV for Y on O (+) and 13.99 eV for Ta on O (+). Around the TaO₄ vacancy (3+), its 4 nearest Ta (at first 3.48 to 4.08 Å away) move about 0.05 Å inwards, and its 8 nearest Y (at first 3.50 to 3.85 Å away) move about 0.15 Å outwards, counted from where the ion's middle was.", "n-type limit: 0.49 eV, counted from the conduction-band bottom into the gap. With the Fermi level there, the Y vacancy (3−) and Y on Ta (2−) cost nothing. This is in the growth that favours n-type doping most, with chemical potentials, counted from the elements at 0 K, of −3.75 eV for Y, 0.00 eV for Ta and −4.40 eV for O, in equilibrium with elemental Ta.", "In that growth, with the Fermi level at the conduction-band bottom, the formation energies, in the order in which the acceptors would pin it, are −1.47 eV for the Y vacancy (3−), −0.98 eV for Y on Ta (2−), −1.88 eV for the Ta vacancy (5−), −1.44 eV for the Ta vacancy (6−, spin 1/2), −1.11 eV for O on Y (5−), 0.13 eV for interstitial O (2−), 1.17 eV for O on Ta (6−, spin 1/2), 1.87 eV for the Ta vacancy (4−, spin 1/2), 1.95 eV for O on Y (4−, spin 1/2), 3.72 eV for O on Ta (5−), 6.13 eV for O on Ta (4−, spin 1/2), 5.09 eV for O on Y (3−), 6.79 eV for Ta on O (3−), 7.34 eV for Y on O (3−), 8.72 eV for O on Ta (3−), 3.34 eV for interstitial O (−, spin 1/2), 3.43 eV for Y on Ta (−, spin 1/2), 6.88 eV for Ta on O (2−, spin 1/2), 7.70 eV for Y on O (2−, spin 1/2), 7.84 eV for O on Y (2−, spin 1/2), 5.20 eV for Ta on O (−), 11.43 eV for O on Ta (2−, spin 1/2), 8.32 eV for Y on O (−, spin 1), 11.52 eV for O on Y (−) and 15.50 eV for O on Ta (−, spin 1). Where a defect costs more at a greater charge, by these energies it never takes that charge with the Fermi level in the gap. For O on Ta (7−) there is only a rough estimate from PBEsol, by which it would pin the Fermi level later. Around the Y vacancy (3−), its 8 nearest O (at first 2.29 to 2.45 Å away) move about 0.15 Å outwards.", "O on Y (3+) and O on Y (2+) are left out, since each doesn't hold that charge here, and takes electrons from the valence band or from distant atoms. Whether a defect holds a charge was tested only in PBEsol or r²SCAN, so a state that is left out might be held with the Fermi level between r²SCAN's band edge and HSE06's. One of the runs for O on Ta (3+) gave no usable energy, so a cheaper form may have been missed. A hole or an electron in a wide orbital that is made of a band's own states is taken to move with that band's edge from r²SCAN to HSE06. The formation energies above include that change, which is 1.44 eV for O on Y (+).", "A self-trapped electron in the perfect crystal, which isn't counted here, costs nothing with the Fermi level 0.62 eV below the conduction-band bottom, so by this method it pins the Fermi level there first.", "Another form of this crystal is 4 meV per atom lower, so this one may be unstable to a distortion that this supercell can't hold."]}, "run_times": {"this_property": ["Our DFT code, r²SCAN single point (12 atoms, 75 k-points): 8 s on 4 vCPUs (AMD EPYC).", "Our DFT code, HSE06 single point with band energies (12 atoms, 45 k-points, bands at 4 k-points): 39 s on 16 vCPUs (AMD EPYC).", "Our DFT code, r²SCAN single point with band energies (12 atoms, 147 k-points, bands at 4 k-points): 11 s on 4 vCPUs (AMD EPYC).", "Our DFT code, r²SCAN DFPT Γ-point phonons, permittivity and Born charges with their ground state (12 atoms, 75 k-points, further k-points of its own for the field's response): 18 s on 16 vCPUs (AMD EPYC).", "pydefect, finite-size charge corrections, 149 runs: 1 to 4 s each on 4 vCPUs, summing to 5.6 min.", "Its runs, timed or not, include those on the perfect crystal, and any on an element, but not those behind its hull of competing phases."]}}